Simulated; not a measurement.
{"formula": "LaYS2", "space_group": "R-3m", "property": "electric field gradients and quadrupole couplings", "method": {"name": "r²SCAN", "program": "dft", "known_error": "In our tests on 74 crystals, 83 quadrupole couplings of various elements lay typically 10% from the measured ones, and within 25% four times in five, though small ones can be far off."}, "notes": ["The gradients are for atoms at rest. Vzz is the tensor's principal value of largest size. A coupling is the size of eQVzz/h, for the isotope's tabulated quadrupole moment Q (Stone, IAEA, INDC(NDS)-0833, 2021)."], "caution": "Some of these results are doubtful; see the notes after them.", "structure": {"cell": {"a": 3.994, "c": 20.166}, "sites": [["La", "3a", 0, 0, 0], ["Y", "3b", 0, 0, 0.5], ["S", "6c", 0, 0, 0.2428]], "relaxed_in": "r²SCAN", "starting_structure": "a calculated one from the Alexandria database"}, "values": {"sites": {"La": {"Vzz_1e21_V_per_m2": -3.43, "asymmetry": 0.0, "Vzz_axis": "along c", "isotope": "139La", "quadrupole_coupling_size_MHz": 17.1, "highest_NQR_line_MHz": 3.66}, "Y": {"Vzz_1e21_V_per_m2": 0.38, "asymmetry": 0.0}, "S": {"Vzz_1e21_V_per_m2": -0.04}}}, "ground_state": {"method": "r²SCAN", "program": "dft", "energy_above_hull_meV_per_atom": 0, "magnetic_order": "none"}, "notes_on_the_results": {"notes": ["At Y and S, a coarser mesh of k-points may change the gradient by up to a quarter, or by 0.04 × 10²¹ V/m² where it is small.", "At S the asymmetry comes out as 0.00, and 33S's coupling and highest NQR line as 0.063 and 0.032 MHz. Only Vzz is given as a value, and it shows only that the gradient is near zero, since in a metal so small a one may be mostly the k-mesh's noise."]}, "run_times": {"this_property": ["r²SCAN single point with electric field gradients (4 atoms, 10,976 k-points): 13 s on 16 vCPUs (AMD EPYC).", "r²SCAN single point with electric field gradients (4 atoms, 4,624 k-points): 33 s on 4 vCPUs (AMD EPYC).", "Together these used 5.7 vCPU-minutes."]}}